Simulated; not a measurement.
{"formula": "BaMoO4", "space_group": "C2/m", "property": "effective masses", "method": {"name": "r²SCAN without spin–orbit coupling or phonons, as the bare bands' conductivity masses, averaged over each edge's carriers at 300 K", "program": "The DFT code and BoltzTraP2 26.3.1"}, "notes": ["A carrier's mass is the harmonic mean over directions.", "The distance to the next band is the least at one k-point, among the states within 0.1 eV of the edge.", "A density-of-states mass gives the effective density of states at 300 K, and can lie under the conductivity mass where a band isn't parabolic.", "Values are capped at 50 mₑ. A heavier mass is only rough, and the interpolation's noise can make it far too light.", "Coordinates of k are in the reciprocal axes of the conventional cell.", "The remaining notes are on the crystal's structure and ground state.", "In a wide-gap oxide of Ti, V, Nb, Ta, Mo or W, the gap in r²SCAN is typically 0 to 15% below the measured edge of absorption, by our tests."], "caution": "Some of these results are doubtful; see the notes after them.", "structure": {"cell": {"a": 10.31, "b": 11.833, "c": 7.429, "beta": 83.18}, "sites": [["Ba", "4g", 0, 0.1971, 0], ["Ba", "4i", 0.3182, 0, 0.3434], ["Mo", "4h", 0, 0.207, 0.5], ["Mo", "4i", 0.2991, 0, 0.8743], ["O", "4i", 0.1309, 0, -0.1541], ["O", "4i", 0.4007, 0, 0.6667], ["O", "8j", 0.1023, 0.1259, 0.3418], ["O", "8j", 0.0912, 0.2875, 0.6417], ["O", "8j", 0.1686, 0.3797, -0.0029]], "relaxed_in": "r²SCAN", "starting_structure": "a guess, made by putting other elements into another crystal's structure, and relaxing or resizing it with learned potentials"}, "values": {"electron_mass_mₑ": 12, "electron_masses_by_direction_mₑ": {"at 10° from the normal to the bc plane": 7.1, "at 10° from c": 19, "along b": 19}, "electron_density_of_states_mass_mₑ": 8.5, "effective_density_of_conduction_states_at_300_K_per_cm3": 6.2e+20, "conduction_bottom_at": "Γ", "distance_to_the_next_conduction_band_eV": 0.0, "hole_mass_mₑ": 15, "hole_masses_by_direction_mₑ": {"along b": 8.5, "along a": 13, "normal to the ab plane": "over 50"}, "hole_density_of_states_mass_mₑ": 11, "effective_density_of_valence_states_at_300_K_per_cm3": 9.2e+20, "valence_top_at": "zone-boundary point k = (0, 0, 0.5)", "distance_to_the_next_valence_band_eV": 0.23}, "ground_state": {"method": "r²SCAN", "program": "dft", "energy_above_hull_meV_per_atom": 65, "magnetic_order": "none"}, "notes_on_the_results": {"notes": ["The valence band comes within 0.02 eV of its top at Γ too.", "Holes, whose edge lies at the zone-boundary point k = (0, 0, 0.5): 8.53 mₑ along b, 12.6 along a and 750 normal to the ab plane, with a harmonic mean of 15.2. Their band comes within 0.02 eV of that edge at Γ, where the gap counts as direct. Their density-of-states mass, with all bands and valleys, is 11.0 mₑ. At the edge's own wavevector, the next band lies 0.33 eV lower. Among the states within 0.1 eV of the edge, that vertical distance falls to about 0.23 eV.", "The remaining notes are on the crystal's structure and ground state.", "The crystal's relaxation moved far from the starting structure.", "The crystal lies 65 meV per atom above another structure of this formula, a measured one (COD 2300459) in space group I4_1/a."], "on_the_method": {"known_error": "We have no test on bands as narrow as its electrons' and holes', whose masses depend strongly on the functional, and whose real carriers often hop as small polarons."}}, "run_times": {"this_property": ["r²SCAN single point with band energies, 4 runs (24 atoms, 24 k-points): from 10 s (bands at 37 k-points) to 54 s (bands at 320 k-points) on 16 vCPUs (AMD EPYC), summing to 2.3 min.", "BoltzTraP2, band interpolation and Boltzmann transport (24 atoms, 10 bands, 190 irreducible k-points): 4 s on 4 vCPUs (Intel Xeon).", "Together these used 37 vCPU-minutes."]}}